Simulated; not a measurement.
{"formula": "Zn2TeSe", "space_group": "P3m1", "property": "point defect", "of": {"defect": "Se on Te's site"}, "method": {"name": "DD-RSH-CAM supercell at one k-point, with the atoms held where r²SCAN+rVV10 left them after a search in PBEsol, and corrected for its size", "program": "VASP 6.6.1, with our DFT code for the band gap and the permittivities, and pydefect 0.10.1 for the correction"}, "notes": ["Charges from +2 to −2 were calculated, in a supercell of 48 atoms whose images lie 10.7 Å apart. There, at one mean-value k-point, away from Γ, VASP relaxed 15 defect structures with PBEsol, and then, with r²SCAN+rVV10, the best at each charge that the defect held. A relaxation stops, often at its first step in the second functional, once it is predicted to gain under 4 meV more in the first or 8 meV in the second, and that gain is counted. One that runs out of steps may have up to 50 meV left. The size correction (after Kumagai and Oba) uses a static permittivity of 9.7 to 10.1 by axis.", "An electron that might trap itself beside it wasn't sought. Only the nearest neighbours are listed, so longer bonds may be left out.", "The remaining notes are on the crystal's structure and ground state.", "Without spin–orbit coupling, a narrow gap in r²SCAN+rVV10 of a compound of Sb, Te, Hg or Tl can be too wide as well as too narrow.", "With spin–orbit coupling a gap in r²SCAN+rVV10 is usually too narrow, so it needn't be nearer the real one than the gap without."], "caution": "The crystal's structure or ground state is in some doubt; see the notes after the results.", "structure": {"cell": {"a": 4.139, "c": 6.809}, "sites": [["Zn", "1a", 0, 0, 0], ["Zn", "1b", "1/3", "2/3", 0.4679], ["Te", "1a", 0, 0, 0.613], ["Se", "1b", "1/3", "2/3", 0.1092]], "relaxed_in": "r²SCAN+rVV10", "starting_structure": "a calculated one from the Alexandria database"}, "values": {"host_band_gap_eV": 1.97, "stable_charges": [0], "transition_levels": []}, "ground_state": {"method": "r²SCAN+rVV10", "program": "our DFT code", "energy_above_hull_meV_per_atom": 36, "magnetic_order": "none"}, "notes_on_the_results": {"notes": ["VASP then ran DD-RSH-CAM on one of the defect's structures and on the perfect cell, with the atoms held. Those are the states that were stable in r²SCAN or might become so, and the hybrid hasn't tested any other charge. The valence-band top is the perfect cell's highest level, moved by r²SCAN's step from its k-point to the true top, and the gap of 2.0 eV is DD-RSH-CAM's by our DFT code. These values leave out spin–orbit coupling, which narrows the ground state's gap by 0.26 eV. DD-RSH-CAM's share of exact exchange falls from 100% at short range to 14% at long range, which is the inverse of the crystal's electronic permittivity, and is half way between at 0.4 Å.", "The defect is neutral at every Fermi level, with no level found in the gap. No positive state was found to be stable in the gap. No negative state was found to be stable in the gap.", "Counting from the valence-band top, the study from r²SCAN+rVV10's energies, in HSE06's gap of 1.5 eV, has no level in the gap.", "At a charge of 0, it has 4 Zn at 2.44 to 2.52 Å, where Te had 4 Zn at 2.59 to 2.63 Å.", "The remaining notes are on the crystal's structure and ground state.", "Another structure of this formula, one from Alexandria in space group I-42d, lies 22 meV per atom below the crystal."], "on_the_method": {"known_error": "This sort of defect wasn't checked systematically, but donors' levels deeper than 0.1 eV were 0.4 eV from measured ones on average, and anion vacancies' 0.2 eV."}}, "run_times": {"this_property": ["Our DFT code, r²SCAN DFPT permittivity and Born charges with their ground state (4 atoms, 288 k-points, 972-point k-mesh for the density and further k-points of its own for the field's response): 58 s on 4 vCPUs (AMD EPYC).", "Our DFT code, RPA@r²SCAN dielectric matrix at one q-point with its ground state (4 atoms, 9 k-points, 907 empty bands, 150 eV screening cutoff): 18 s on 16 vCPUs (AMD EPYC).", "Our DFT code, DD-RSH-CAM single point (4 atoms, 196 k-points): 29 s on 16 vCPUs (AMD EPYC).", "Our DFT code, r²SCAN single point, 2 runs (4 atoms): 5 s (144 k-points) and 7 s (450 k-points) on 4 vCPUs (AMD EPYC).", "Our DFT code, r²SCAN single point with band energies, 2 runs (4 atoms, 144 k-points): 5 s (bands at 4 k-points) and 9 s (bands at 82 k-points) on 4 vCPUs (AMD EPYC).", "Our DFT code, HSE06 single point (4 atoms, 196 k-points): 19 s on 16 vCPUs (AMD EPYC).", "Our DFT code, r²SCAN single point with band energies (4 atoms, 240 k-points, bands at 4 k-points): 5 s on 4 vCPUs (AMD EPYC).", "Our DFT code, r²SCAN DFPT Γ-point phonons, permittivity and Born charges with their ground state (4 atoms, 288 k-points, 972-point k-mesh for the density and further k-points of its own for the field's response): 25 s on 16 vCPUs (AMD EPYC).", "pydefect, finite-size charge corrections, 12 runs: 2 to 3 s each on 4 vCPUs (AMD EPYC), summing to 27 s.", "Its runs, timed or not, include those on the perfect crystal, and the semilocal search for the defect's structures."]}}